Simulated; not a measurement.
{"formula": "Ca3Cu4Sb4", "space_group": "P-3m1", "property": "electric field gradients and quadrupole couplings", "method": {"name": "r²SCAN", "program": "dft", "known_error": "In our tests on 74 crystals, 83 quadrupole couplings of various elements lay typically 10% from the measured ones, and within 25% four times in five, though small ones can be far off."}, "notes": ["The gradients are for atoms at rest. Vzz is the tensor's principal value of largest size. A coupling is the size of eQVzz/h, for the isotope's tabulated quadrupole moment Q (Stone, IAEA, INDC(NDS)-0833, 2021). A site's number counts its element's sites in the structure's order.", "Spin–orbit coupling is left out, which can move the gradients at and beside Sb. In our tests it moved some heavy elements' by next to nothing, and Bi's in Bi₂Se₃ by over half."], "structure": {"cell": {"a": 4.395, "c": 15.3}, "sites": [["Ca", "1a", 0, 0, 0], ["Ca", "2c", 0, 0, 0.2739], ["Cu", "2d", "1/3", "2/3", 0.1455], ["Cu", "2d", "1/3", "2/3", 0.5723], ["Sb", "2d", "1/3", "2/3", 0.4003], ["Sb", "2d", "1/3", "2/3", 0.8648]], "relaxed_in": "r²SCAN", "starting_structure": "a calculated one from the Open Quantum Materials Database"}, "values": {"sites": {"Ca1": {"Vzz_1e21_V_per_m2": -0.12, "asymmetry": 0.0, "isotope": "43Ca", "quadrupole_coupling_size_MHz": 0.118, "highest_NQR_line_MHz": 0.025}, "Ca2": {"Vzz_1e21_V_per_m2": -0.11, "asymmetry": 0.0, "isotope": "43Ca", "quadrupole_coupling_size_MHz": 0.108, "highest_NQR_line_MHz": 0.023}, "Cu1": {"Vzz_1e21_V_per_m2": 5.77, "asymmetry": 0.0, "Vzz_axis": "along c", "isotope": "63Cu", "quadrupole_coupling_size_MHz": 30.7, "highest_NQR_line_MHz": 15.4}, "Cu2": {"Vzz_1e21_V_per_m2": 2.22, "asymmetry": 0.0, "Vzz_axis": "along c (towards a neighbouring Sb)", "isotope": "63Cu", "quadrupole_coupling_size_MHz": 11.8, "highest_NQR_line_MHz": 5.92}, "Sb1": {"Vzz_1e21_V_per_m2": 7.47, "asymmetry": 0.0, "isotope": "121Sb", "quadrupole_coupling_size_MHz": 98.1, "highest_NQR_line_MHz": 29.4}, "Sb2": {"Vzz_1e21_V_per_m2": -6.6, "asymmetry": 0.0, "isotope": "121Sb", "quadrupole_coupling_size_MHz": 86.6, "highest_NQR_line_MHz": 26.0}}}, "ground_state": {"method": "r²SCAN", "program": "dft", "energy_above_hull_meV_per_atom": 50, "magnetic_order": "none"}, "notes_on_the_results": {"notes": ["By Löwdin's projections, Cu1's d orbitals hold 9.79 electrons, and dxy + dx²−y² − (dxz + dyz)/2 − dz² is −0.05, with z along the axis of Vzz; Cu2's d orbitals hold 9.74 electrons, and dxy + dx²−y² − (dxz + dyz)/2 − dz² is +0.01, with z along the axis of Vzz. These counts move charge from anions to cations, so they compare only between sites with like neighbours, and to about 0.03 electron. A positive imbalance makes Vzz more positive, but uneven p orbitals, which aren't counted, often outweigh it.", "At Ca1, Ca2, Sb1 and Sb2, a coarser mesh of k-points may change the gradient by up to a quarter, or by 0.04 × 10²¹ V/m² where it is small."]}, "run_times": {"this_property": ["r²SCAN single point with electric field gradients (11 atoms, 972 k-points): 16 s on 16 vCPUs (AMD EPYC).", "r²SCAN single point with electric field gradients (11 atoms, 450 k-points): 37 s on 4 vCPUs (AMD EPYC).", "r²SCAN single point (11 atoms, 450 k-points): 49 s on 4 vCPUs (AMD EPYC).", "Together these used 10 vCPU-minutes."]}}